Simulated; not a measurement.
{"formula": "TlCrO3", "space_group": "Pnma", "property": "infrared spectrum", "method": {"name": "r²SCAN+U (U = 1 eV on Cr), from the harmonic vibrations at Γ and the Born charges, with those charges from Berry phases, and with the electronic permittivity in HSE06", "program": "dft", "known_error": "In our tests of r²SCAN on 200 measured infrared and Raman lines of 41 crystals, half of the frequencies were within 1.6% and nine in ten within 7%, soft ones worst, but no intensity was compared with a measurement; none of those tests was on a magnet."}, "notes": ["In our tests HSE06's electronic permittivity was 5% below the measured one in MnO, and 7 to 25% below PBEsol+U's in four oxides.", "By symmetry, the optical modes are 7Ag + 5B1g + 7B2g + 5B3g, seen in Raman spectra alone; 9B1u + 7B2u + 9B3u, seen in infrared spectra alone; and 8Au, seen in neither.", "Only a few kinds of bond are examined in naming a mode's motion, so it may also stretch others.", "The lines are at their harmonic, transverse frequencies. Stability away from Γ wasn't calculated. Intensities are areas, averaged over directions and for a mole of the formula as it's written. A relative one has the largest as 100, and is null where symmetry forbids the line. Brackets give the direction of the field that is absorbed. Only the main shares of the kinetic energy are given.", "The values leave out spin–orbit coupling.", "The remaining notes are on the crystal's structure and ground state.", "In our tests on oxides, the gap in r²SCAN with a U missed measured ones by 0.5 eV on average, and was about as often too wide as too narrow.", "r²SCAN+U can choose the wrong magnetic order, or give one to a crystal that really has none."], "structure": {"cell": {"a": 5.43, "b": 7.675, "c": 5.323}, "sites": [["Tl", "4c", 0.0477, 0.25, 0.4853], ["Cr", "4a", 0, 0, 0], ["O", "4c", 0.4525, 0.25, 0.6068], ["O", "8d", 0.2014, 0.5571, 0.699]], "relaxed_in": "r²SCAN+U (U = 1 eV on Cr)", "starting_structure": "a calculated one from the Materials Project"}, "values": {"infrared_active_lines": 25, "strongest_line_cm-1": 422, "its_intensity_km_per_mol": 748, "total_intensity_km_per_mol": 4305, "highest_polar_longitudinal_frequency_cm-1": 662, "lines": [{"frequency_cm-1": 71, "symmetry": "Au", "relative_intensity": null, "raman_active": false, "kinetic_energy": "Tl 94%"}, {"frequency_cm-1": 84, "symmetry": "Ag", "relative_intensity": null, "raman_active": true, "kinetic_energy": "Tl 98%"}, {"frequency_cm-1": 92, "symmetry": "B3g", "relative_intensity": null, "raman_active": true, "kinetic_energy": "Tl 96%"}, {"frequency_cm-1": 93, "symmetry": "B2g", "relative_intensity": null, "raman_active": true, "kinetic_energy": "Tl 98%"}, {"frequency_cm-1": 96, "symmetry": "B3u (∥ a)", "relative_intensity": 2, "raman_active": false, "kinetic_energy": "Tl 87%"}, {"frequency_cm-1": 103, "symmetry": "B1u (∥ c)", "relative_intensity": 0, "raman_active": false, "kinetic_energy": "Tl 90%"}, {"frequency_cm-1": 108, "symmetry": "B2u (∥ b)", "relative_intensity": 29, "raman_active": false, "kinetic_energy": "O 60%, Cr 23%, Tl 16%"}, {"frequency_cm-1": 113, "symmetry": "Ag", "relative_intensity": null, "raman_active": true, "kinetic_energy": "Tl 79%, O 21%"}, {"frequency_cm-1": 116, "symmetry": "B1g", "relative_intensity": null, "raman_active": true, "kinetic_energy": "Tl 87%"}, {"frequency_cm-1": 132, "symmetry": "B2g", "relative_intensity": null, "raman_active": true, "kinetic_energy": "Tl 98%"}, {"frequency_cm-1": 167, "symmetry": "Au", "relative_intensity": null, "raman_active": false, "kinetic_energy": "O 55%, Cr 40%"}, {"frequency_cm-1": 173, "symmetry": "B1u (∥ c)", "relative_intensity": 25, "raman_active": false, "kinetic_energy": "Cr 36%, O 33%, Tl 31%"}, {"frequency_cm-1": 181, "symmetry": "B2u (∥ b)", "relative_intensity": 7, "raman_active": false, "kinetic_energy": "Cr 59%, O 27%"}, {"frequency_cm-1": 184, "symmetry": "B1g", "relative_intensity": null, "raman_active": true, "kinetic_energy": "O 92%"}, {"frequency_cm-1": 184, "symmetry": "B3u (∥ a)", "relative_intensity": 18, "raman_active": false, "kinetic_energy": "Cr 41%, Tl 34%, O 25%"}, {"frequency_cm-1": 192, "symmetry": "Ag", "relative_intensity": null, "raman_active": true, "kinetic_energy": "O 82%, Tl 18%"}, {"frequency_cm-1": 238, "symmetry": "Au", "relative_intensity": null, "raman_active": false, "kinetic_energy": "Cr 80%, O 20%"}, {"frequency_cm-1": 244, "symmetry": "B3u (∥ a)", "relative_intensity": 0, "raman_active": false, "kinetic_energy": "O 63%, Cr 36%"}, {"frequency_cm-1": 262, "symmetry": "Au", "relative_intensity": null, "raman_active": false, "kinetic_energy": "O 63%, Cr 37%"}, {"frequency_cm-1": 262, "symmetry": "B2g", "relative_intensity": null, "raman_active": true, "kinetic_energy": "O 99%"}, {"frequency_cm-1": 268, "symmetry": "B3g", "relative_intensity": null, "raman_active": true, "kinetic_energy": "O 97%"}, {"frequency_cm-1": 302, "symmetry": "B2u (∥ b)", "relative_intensity": 27, "raman_active": false, "kinetic_energy": "Cr 55%, O 45%"}, {"frequency_cm-1": 305, "symmetry": "B1u (∥ c)", "relative_intensity": 8, "raman_active": false, "kinetic_energy": "Cr 63%, O 36%"}, {"frequency_cm-1": 305, "symmetry": "Ag", "relative_intensity": null, "raman_active": true, "kinetic_energy": "O 98%"}, {"frequency_cm-1": 309, "symmetry": "B3u (∥ a)", "relative_intensity": 2, "raman_active": false, "kinetic_energy": "O 64%, Cr 36%"}, {"frequency_cm-1": 318, "symmetry": "B1u (∥ c)", "relative_intensity": 9, "raman_active": false, "kinetic_energy": "O 56%, Cr 40%"}, {"frequency_cm-1": 339, "symmetry": "B3u (∥ a)", "relative_intensity": 0, "raman_active": false, "kinetic_energy": "Cr 66%, O 24%"}, {"frequency_cm-1": 348, "symmetry": "B1u (∥ c)", "relative_intensity": 0, "raman_active": false, "kinetic_energy": "Cr 70%, O 25%"}, {"frequency_cm-1": 350, "symmetry": "Au", "relative_intensity": null, "raman_active": false, "kinetic_energy": "Cr 97%"}, {"frequency_cm-1": 352, "symmetry": "B2u (∥ b)", "relative_intensity": 0, "raman_active": false, "kinetic_energy": "Cr 93%"}, {"frequency_cm-1": 378, "symmetry": "B1g", "relative_intensity": null, "raman_active": true, "kinetic_energy": "O 96%"}, {"frequency_cm-1": 379, "symmetry": "B2g", "relative_intensity": null, "raman_active": true, "kinetic_energy": "O 99%"}, {"frequency_cm-1": 386, "symmetry": "B3u (∥ a)", "relative_intensity": 79, "raman_active": false, "kinetic_energy": "O 60%, Cr 40%"}, {"frequency_cm-1": 422, "symmetry": "B2u (∥ b)", "relative_intensity": 100, "raman_active": false, "kinetic_energy": "O 69%, Cr 30%", "motion": "stretches Cr–O"}, {"frequency_cm-1": 423, "symmetry": "Au", "relative_intensity": null, "raman_active": false, "kinetic_energy": "O 80%, Cr 20%", "motion": "stretches Cr–O"}, {"frequency_cm-1": 424, "symmetry": "B1u (∥ c)", "relative_intensity": 20, "raman_active": false, "kinetic_energy": "O 61%, Cr 39%"}, {"frequency_cm-1": 425, "symmetry": "Ag", "relative_intensity": null, "raman_active": true, "kinetic_energy": "O 98%"}, {"frequency_cm-1": 461, "symmetry": "B3g", "relative_intensity": null, "raman_active": true, "kinetic_energy": "O 100%"}, {"frequency_cm-1": 468, "symmetry": "B3u (∥ a)", "relative_intensity": 45, "raman_active": false, "kinetic_energy": "O 77%, Cr 23%", "motion": "stretches Cr–O"}, {"frequency_cm-1": 468, "symmetry": "B1u (∥ c)", "relative_intensity": 68, "raman_active": false, "kinetic_energy": "O 80%, Cr 19%", "motion": "stretches Cr–O"}, {"frequency_cm-1": 470, "symmetry": "Ag", "relative_intensity": null, "raman_active": true, "kinetic_energy": "O 99%"}, {"frequency_cm-1": 477, "symmetry": "Au", "relative_intensity": null, "raman_active": false, "kinetic_energy": "O 84%, Cr 16%", "motion": "stretches Cr–O"}, {"frequency_cm-1": 481, "symmetry": "B2g", "relative_intensity": null, "raman_active": true, "kinetic_energy": "O 99%"}, {"frequency_cm-1": 483, "symmetry": "B1u (∥ c)", "relative_intensity": 28, "raman_active": false, "kinetic_energy": "O 95%"}, {"frequency_cm-1": 494, "symmetry": "B2u (∥ b)", "relative_intensity": 19, "raman_active": false, "kinetic_energy": "O 93%", "motion": "stretches Cr–O"}, {"frequency_cm-1": 506, "symmetry": "B2g", "relative_intensity": null, "raman_active": true, "kinetic_energy": "O 99%"}, {"frequency_cm-1": 510, "symmetry": "B2u (∥ b)", "relative_intensity": 6, "raman_active": false, "kinetic_energy": "O 85%, Cr 15%", "motion": "stretches Cr–O"}, {"frequency_cm-1": 512, "symmetry": "B3g", "relative_intensity": null, "raman_active": true, "kinetic_energy": "O 100%", "motion": "stretches Cr–O"}, {"frequency_cm-1": 525, "symmetry": "B3u (∥ a)", "relative_intensity": 1, "raman_active": false, "kinetic_energy": "O 84%, Cr 15%", "motion": "stretches Cr–O"}, {"frequency_cm-1": 532, "symmetry": "B3u (∥ a)", "relative_intensity": 58, "raman_active": false, "kinetic_energy": "O 82%, Cr 18%", "motion": "stretches Cr–O"}, {"frequency_cm-1": 533, "symmetry": "Au", "relative_intensity": null, "raman_active": false, "kinetic_energy": "O 92%", "motion": "stretches Cr–O"}, {"frequency_cm-1": 541, "symmetry": "B1g", "relative_intensity": null, "raman_active": true, "kinetic_energy": "O 100%", "motion": "stretches Cr–O"}, {"frequency_cm-1": 555, "symmetry": "B1u (∥ c)", "relative_intensity": 22, "raman_active": false, "kinetic_energy": "O 95%", "motion": "stretches Cr–O"}, {"frequency_cm-1": 558, "symmetry": "Ag", "relative_intensity": null, "raman_active": true, "kinetic_energy": "O 100%", "motion": "stretches Cr–O"}, {"frequency_cm-1": 582, "symmetry": "B1g", "relative_intensity": null, "raman_active": true, "kinetic_energy": "O 99%", "motion": "stretches Cr–O"}, {"frequency_cm-1": 642, "symmetry": "B3g", "relative_intensity": null, "raman_active": true, "kinetic_energy": "O 100%", "motion": "stretches Cr–O"}, {"frequency_cm-1": 645, "symmetry": "B2g", "relative_intensity": null, "raman_active": true, "kinetic_energy": "O 100%", "motion": "stretches Cr–O"}]}, "ground_state": {"method": "r²SCAN+U", "program": "dft", "energy_above_hull_meV_per_atom": 50, "magnetic_order": "antiferromagnetic"}, "notes_on_the_results": {"notes": ["The Born charges, as means over directions and each element's atoms, are 3.92 for Tl, 3.38 for Cr and −2.43 for O. A line's dipole needn't follow from the mean Born charges, since their principal values run from −3.25 to −1.71 for O."]}, "run_times": {"this_property": ["r²SCAN+U finite-difference Γ-point phonons with their ground state (20 atoms, 200 k-points, spin-polarised): 26 min on 16 vCPUs (Intel Xeon).", "r²SCAN+U single point with Berry-phase polarisation, 18 runs (20 atoms, 245 k-points, spin-polarised): 41 s to 3.4 min each on 16 vCPUs (Intel Xeon), summing to 26 min.", "HSE06 single point (20 atoms, 36 k-points, spin-polarised): 82 s on 16 vCPUs (Intel Xeon).", "HSE06 DFPT permittivity and Born charges with their ground state (20 atoms, 36 k-points, further k-points of its own for the field's response, spin-polarised): 35 min on 32 vCPUs (Intel Xeon).", "Together these used 33 vCPU-hours."]}}